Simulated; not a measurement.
{"formula": "TiSn2V3(PO4)6", "space_group": "P1", "property": "magnetic ground state among collinear orders", "method": {"name": "r²SCAN+U (U = 1.4 eV on Ti and 1 eV on V)", "program": "dft", "known_error": "On oxides and halides with a U in our tests, it told rightly whether a magnet has a net moment or is an antiferromagnet in 158 of 184, missed measured ordered moments by 0.3 μB on average, and gave an order to 10 of 11 that really have none. Its competing phases and elements may have used any of our builds. Put on one zero, their energies agreed within 0.13 meV per atom in nine of ten, but about one magnetic run in fifty ended in another state."}, "notes": ["The moments are spins alone, and a site's is that within a sphere whose radius is about 0.4 of its atom's shortest bond.", "A label such as V3 counts that element's sites, in the structure's order.", "The values with spin–orbit coupling rest on a further run, with no atom moved and the spins started along c. All the others leave it out.", "In our tests on oxides, the gap in r²SCAN with a U missed measured ones by 0.5 eV on average, and was about as often too wide as too narrow.", "With a U, an order of the d orbitals can distort a crystal far more than it really does."], "caution": "Some of these results are doubtful; see the notes after them.", "structure": {"cell": {"a": 8.348, "b": 8.365, "c": 9.163, "alpha": 62.86, "beta": 63.15, "gamma": 60.1}, "sites": [["Ti", "1a", 0, 0, 0], ["Sn", "1a", 0.3193, 0.3306, 0.0191], ["Sn", "1a", 0.8261, 0.8325, 0.5094], ["V", "1a", 0.1976, 0.1996, 0.4108], ["V", "1a", 0.5018, 0.5005, 0.4988], ["V", "1a", 0.7006, 0.7039, 0.903], ["P", "1a", 0.1046, 0.8174, 0.6929], ["P", "1a", 0.321, 0.6034, 0.1952], ["P", "1a", 0.3877, 0.11, 0.6897], ["P", "1a", 0.6026, 0.8877, 0.1908], ["P", "1a", 0.8166, 0.3907, 0.6905], ["P", "1a", 0.8809, 0.3215, 0.1951], ["O", "1a", 0.0009, 0.3804, 0.5429], ["O", "1a", 0.0646, 0.2794, 0.2341], ["O", "1a", 0.0765, 0.836, 0.8625], ["O", "1a", 0.0804, 0.0076, 0.549], ["O", "1a", 0.1494, 0.7872, 0.1527], ["O", "1a", 0.2224, 0.0769, 0.8509], ["O", "1a", 0.2777, 0.4265, 0.2284], ["O", "1a", 0.2998, 0.6618, 0.6446], ["O", "1a", 0.3419, 0.5899, 0.3592], ["O", "1a", 0.3775, 0.099, 0.5319], ["O", "1a", 0.3922, 0.3039, 0.6554], ["O", "1a", 0.4208, 0.0697, 0.2252], ["O", "1a", 0.5009, 0.5951, 0.0443], ["O", "1a", 0.5816, 0.9442, 0.7173], ["O", "1a", 0.5967, 0.7119, 0.3468], ["O", "1a", 0.6013, 0.8777, 0.0288], ["O", "1a", 0.6578, 0.4063, 0.6356], ["O", "1a", 0.7077, 0.3332, 0.355], ["O", "1a", 0.7495, 0.5839, 0.7246], ["O", "1a", 0.7827, 0.9233, 0.1512], ["O", "1a", 0.8375, 0.222, 0.8533], ["O", "1a", 0.8684, 0.5027, 0.0422], ["O", "1a", 0.9219, 0.1523, 0.1427], ["O", "1a", 0.9408, 0.758, 0.7182]], "relaxed_in": "r²SCAN+U (U = 1.4 eV on Ti and 1 eV on V)", "starting_structure": "a calculated one from the Materials Project"}, "values": {"magnetic_order": "ferromagnetic", "kind_of_order_is_decided_in_this_method": true, "net_moment_μB_per_formula_unit": 5.0, "magnetisation_T": 0.12, "site_moments_μB": {"V3": 1.47, "V2": 0.88, "V1": 1.47, "O17": -0.04}, "with_spin_orbit": {"sizes_of_spin_moments_μB": {"V": {"from": 0.88, "to": 1.47}}, "net_spin_moment_μB_per_formula_unit": 5.0}, "without_it_on_the_same_k_points": {"sizes_of_spin_moments_μB": {"V": {"from": 0.88, "to": 1.47}}, "net_spin_moment_μB_per_formula_unit": 5.0}, "list_of_orders": [{"order": "parallel spins", "energy_meV_per_magnetic_atom": 0}, {"order": "spins opposed in none of the V2–V3 pairs at 4.65 Å, none of the V1–V2 pairs at 4.85 Å, none at 4.90 Å and all of the V2–V3 pairs at 5.73 Å", "energy_meV_per_magnetic_atom": 1.6}, {"order": "spins opposed in none of the V2–V3 pairs at 4.65 Å, all of the V1–V2 pairs at 4.85 Å, none at 4.90 Å and all of the V2–V3 pairs at 5.73 Å", "energy_meV_per_magnetic_atom": 1.6}, {"order": "spins opposed in all of the V2–V3 pairs at 4.65 Å, none of the V1–V2 pairs at 4.85 Å, none at 4.90 Å and none of the V2–V3 pairs at 5.73 Å", "energy_meV_per_magnetic_atom": 4.9}]}, "ground_state": {"method": "r²SCAN+U", "program": "dft", "energy_above_hull_meV_per_atom": 30}, "notes_on_the_results": {"notes": ["By their coarse meshes of k-points, the list's energies can be several meV off.", "The crystal's relaxation began in space group R3 with 36 atoms in the primitive cell, and didn't keep that symmetry.", "This is the lowest state found from 33 collinear starts. The list's distances and energies, per V, are from rougher runs with fewer k-points, on the structure relaxed from parallel spins. With the two compared states relaxed and with the full k-points, the best other state lies 1.6 meV per V higher. The list leaves out further states, from +1.7 up.", "The electrons with a U may settle in several states, and this is the lowest that a search found in this cell. The orbitals with a U have less symmetry than the starting structure, and the atoms were free to follow. A run that starts from free atoms' orbitals, with high parallel spins, ends instead in a metal. That lies 13 meV per atom above the lowest state that a search of the orbitals finds, with both on a starting guess that a learned potential had relaxed and DFT hadn't."]}}